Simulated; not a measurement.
{"material": "amorphous Mg₀.₉Er₀.₁O₁.₀₅ on Si", "family": "amorphous insulators on silicon, germanium and other cubic channels", "design": {"channel": "Si", "host": "Mg", "guest": "Er", "share": 0.1, "nitrogen": 0}, "what": "one cell of amorphous Mg₀.₉Er₀.₁O₁.₀₅", "formula": "Er6Mg56O65", "method": "Quenched from the melt with the learned potential PET-MAD, which also gave the vibrations, and relaxed with its cell in r²SCAN (our DFT code). The gap with vibrations is from one snapshot, so its difference from the gap at rest is noisy. A gap is at Γ. It passes over one filled level for every 20 anions, and up to as many empty ones that are spread over fewer than ten atoms. The optical permittivity is from r²SCAN in VASP.", "check_against_measurements": {"summary": "This method failed its check, against internal photoemission from one group on 12 channels and photoemission from seven groups on silicon. Between channels, a change in the insulator's conduction edge over the channel's valence edge was 0.68 eV off (root mean square), where 0.5 was allowed and predicting no change gives 0.70. A change of insulator was 0.69 eV off for electrons, against 0.64, and 0.87 for holes, against 0.92. Without silica, both were about twice as far off as predicting no change. Against internal photoemission, the conduction edges of insulators other than silica lay 0.5 eV too low on silicon, on average, and 0.5 eV too high on germanium. Barriers for holes were 0.7 eV too high on average, and Al₂O₃'s and HfO₂'s on silicon 0.9 to 2.3 eV too high. Nine of the alloy channels weren't compared, SiGe among them. The channel's gap, which the barrier for electrons subtracts, is unchecked, as are the density, the permittivity and the bonds.", "properties": {}}, "known_limit": "Where our DFT code holds a lanthanide's 4f shell in the core, it uses pslibrary's PAW files with an added f projector. That projector was set by agreement with VASP, so a repeat in VASP isn't wholly independent.", "caveats": ["The learned potential treated Er as Y. DFT has Er with its 4f shell in the core, so the edges leave out any 4f levels.", "By our own rule, a cell is partly crystallised if its cations' strongest Bragg peak is over half a perfect crystal's. Glassy ones have 0.15 to 0.4 of it, and some lie between.", "The hybrid's gaps of these glasses can miss those of real films by about 2 eV either way. Silica's is 9.9 eV against a measured 8.9 (Afanas'ev and Stesmans, 2000)."], "quench_ps": 13.8, "partly_crystallised": false, "density_g_cm3": 3.777, "optical_permittivity_zz": 3.097, "gap_ev": {"r2scan": 3.369, "hse06": 4.312, "dielectric_dependent_pbe0": 5.72, "dielectric_dependent_pbe0_with_vibrations": 5.535}, "cations": {"Er": {"anions_around": 6.5, "median_bond_angstrom": 2.257}, "Mg": {"anions_around": 4.661, "median_bond_angstrom": 2.026}}, "largest_force_left_ev_angstrom": 0.023, "structure_from_learned_potential": {"lattice_angstrom": [[11.498, 0.0, 0.0], [0.0, 11.498, 0.0], [0.0, 0.0, 11.498]], "sites_fractional": [["O", 0.7689, 0.8943, 0.5503], ["Mg", 0.964, 0.1885, 0.7535], ["O", 0.1391, 0.4434, 0.0053], ["Mg", 0.7686, 0.7539, 0.6641], ["O", 0.0955, 0.1928, 0.5005], ["O", 0.9537, 0.0342, 0.684], ["O", 0.9937, 0.1736, 0.0445], ["Mg", 0.6525, 0.2337, 0.5843], ["Mg", 0.3319, 0.9976, 0.6825], ["Mg", 0.1171, 0.5244, 0.5405], ["O", 0.2342, 0.4066, 0.5594], ["O", 0.9703, 0.642, 0.9456], ["O", 0.48, 0.1723, 0.165], ["O", 0.4334, 0.6636, 0.1065], ["Mg", 0.7251, 0.205, 0.3384], ["O", 0.0892, 0.6694, 0.4506], ["Mg", 0.5702, 0.9281, 0.7688], ["O", 0.8612, 0.8368, 0.0773], ["Mg", 0.4864, 0.3113, 0.2596], ["Mg", 0.7591, 0.4211, 0.1317], ["Er", 0.6971, 0.7644, 0.419], ["Mg", 0.6029, 0.1652, 0.821], ["Mg", 0.5706, 0.6284, 0.0115], ["Mg", 0.9203, 0.628, 0.4368], ["Mg", 0.8325, 0.1907, 0.9846], ["Mg", 0.7862, 0.3457, 0.8007], ["O", 0.6323, 0.3216, 0.7335], ["Mg", 0.1922, 0.2542, 0.625], ["Mg", 0.304, 0.5127, 0.6817], ["Mg", 0.9226, 0.5192, 0.6781], ["O", 0.9329, 0.4956, 0.1585], ["O", 0.8352, 0.3621, 0.9812], ["O", 0.3169, 0.6451, 0.5333], ["O", 0.3409, 0.7766, 0.2991], ["Mg", 0.7864, 0.0228, 0.7164], ["O", 0.1004, 0.325, 0.2319], ["O", 0.6682, 0.7804, 0.2199], ["Mg", 0.4975, 0.7919, 0.2164], ["O", 0.4908, 0.5175, 0.3757], ["Mg", 0.2829, 0.7696, 0.6543], ["Mg", 0.1691, 0.026, 0.4494], ["O", 0.7803, 0.5204, 0.7724], ["O", 0.4264, 0.8537, 0.7264], ["O", 0.3376, 0.1646, 0.6406], ["Mg", 0.2178, 0.8686, 0.9145], ["Mg", 0.1876, 0.2541, 0.3634], ["Mg", 0.0437, 0.7847, 0.5683], ["Mg", 0.6637, 0.4625, 0.3789], ["O", 0.4712, 0.4742, 0.6279], ["Mg", 0.7927, 0.9295, 0.2294], ["O", 0.3552, 0.2934, 0.3741], ["O", 0.554, 0.78, 0.9291], ["O", 0.0391, 0.9194, 0.4625], ["Mg", 0.1336, 0.1128, 0.9493], ["O", 0.8879, 0.2655, 0.3139], ["Mg", 0.4053, 0.1632, 0.4791], ["O", 0.2311, 0.5651, 0.2184], ["O", 0.3659, 0.0392, 0.369], ["Mg", 0.2555, 0.7499, 0.1423], ["Mg", 0.4836, 0.3917, 0.793], ["O", 0.72, 0.5726, 0.0582], ["Mg", 0.905, 0.0001, 0.5166], ["Mg", 0.2269, 0.3997, 0.1547], ["Mg", 0.973, 0.415, 0.3003], ["O", 0.2953, 0.902, 0.0577], ["O", 0.4992, 0.9489, 0.157], ["Mg", 0.0081, 0.1579, 0.2375], ["O", 0.8683, 0.7892, 0.3383], ["Er", 0.9099, 0.2883, 0.5091], ["O", 0.5698, 0.0159, 0.9233], ["O", 0.2659, 0.9136, 0.5518], ["O", 0.0525, 0.9439, 0.9448], ["O", 0.071, 0.7484, 0.1771], ["O", 0.9053, 0.6769, 0.6017], ["O", 0.1213, 0.7998, 0.7272], ["Mg", 0.0744, 0.9565, 0.766], ["O", 0.793, 0.1347, 0.5155], ["O", 0.7199, 0.38, 0.5163], ["O", 0.7737, 0.5851, 0.3499], ["Mg", 0.0792, 0.5885, 0.0929], ["Mg", 0.0142, 0.7899, 0.0183], ["Mg", 0.3836, 0.4196, 0.4809], ["O", 0.3953, 0.4056, 0.1276], ["Er", 0.7138, 0.8784, 0.9689], ["O", 0.2343, 0.0167, 0.8213], ["O", 0.1893, 0.7011, 0.9792], ["O", 0.6896, 0.056, 0.269], ["O", 0.5502, 0.8909, 0.4241], ["Mg", 0.6497, 0.0144, 0.5124], ["Mg", 0.1046, 0.6596, 0.8254], ["Er", 0.3121, 0.0561, 0.1772], ["O", 0.6565, 0.349, 0.2496], ["Mg", 0.4552, 0.908, 0.9979], ["O", 0.8006, 0.1677, 0.8222], ["Er", 0.8307, 0.6734, 0.1843], ["Mg", 0.0026, 0.3501, 0.0685], ["Mg", 0.6102, 0.0752, 0.1079], ["O", 0.6177, 0.0663, 0.6773], ["O", 0.7705, 0.0487, 0.0459], ["O", 0.126, 0.2277, 0.7989], ["Mg", 0.4157, 0.2613, 0.036], ["Mg", 0.9393, 0.0027, 0.0647], ["Mg", 0.1324, 0.3967, 0.8334], ["O", 0.7391, 0.8703, 0.7866], ["Mg", 0.4048, 0.5489, 0.2265], ["O", 0.4676, 0.2441, 0.8813], ["O", 0.3037, 0.4026, 0.8184], ["Mg", 0.3787, 0.8812, 0.4301], ["Mg", 0.4735, 0.6988, 0.7986], ["O", 0.1625, 0.0996, 0.2874], ["Er", 0.3228, 0.5496, 0.9551], ["Mg", 0.0178, 0.8595, 0.3026], ["O", 0.5703, 0.1634, 0.446], ["O", 0.9776, 0.4628, 0.4635], ["Mg", 0.3102, 0.2014, 0.8271], ["Mg", 0.6558, 0.4842, 0.6473], ["O", 0.6355, 0.662, 0.5859], ["O", 0.5008, 0.5438, 0.8823], ["Mg", 0.2348, 0.6664, 0.3733], ["Mg", 0.5303, 0.0329, 0.3145], ["Mg", 0.4836, 0.6154, 0.5256], ["O", 0.3083, 0.6499, 0.7859], ["O", 0.2687, 0.1781, 0.0246], ["O", 0.0922, 0.5259, 0.7202], ["Mg", 0.8327, 0.5446, 0.9321], ["O", 0.9248, 0.3404, 0.694], ["O", 0.948, 0.9996, 0.2312]]}, "structure_after_r2scan": {"lattice_angstrom": [[11.77, -0.08, -0.064], [-0.08, 11.328, -0.087], [-0.064, -0.087, 11.227]], "sites_fractional": [["O", 0.7667, 0.8916, 0.5494], ["Mg", 0.9571, 0.1854, 0.7658], ["O", 0.1375, 0.4402, 0.0036], ["Mg", 0.7695, 0.7482, 0.6667], ["O", 0.0777, 0.1935, 0.4992], ["O", 0.9498, 0.028, 0.6939], ["O", 0.9909, 0.1772, 0.0385], ["Mg", 0.6531, 0.2314, 0.588], ["Mg", 0.3356, 0.9942, 0.6793], ["Mg", 0.1149, 0.5217, 0.5362], ["O", 0.2258, 0.3967, 0.54], ["O", 0.9802, 0.637, 0.9441], ["O", 0.4834, 0.1772, 0.1622], ["O", 0.4326, 0.6681, 0.1018], ["Mg", 0.7212, 0.214, 0.3411], ["O", 0.0873, 0.6685, 0.4502], ["Mg", 0.5717, 0.9181, 0.7734], ["O", 0.8699, 0.8354, 0.0682], ["Mg", 0.4885, 0.3256, 0.2528], ["Mg", 0.7622, 0.4288, 0.1338], ["Er", 0.7016, 0.7644, 0.4129], ["Mg", 0.6009, 0.1607, 0.8237], ["Mg", 0.571, 0.6268, 0.0126], ["Mg", 0.9188, 0.6326, 0.4372], ["Mg", 0.8285, 0.1905, 0.9923], ["Mg", 0.7835, 0.3465, 0.8029], ["O", 0.6299, 0.3229, 0.7375], ["Mg", 0.1781, 0.2519, 0.6239], ["Mg", 0.3005, 0.5055, 0.6767], ["Mg", 0.9245, 0.518, 0.6726], ["O", 0.9341, 0.5025, 0.1636], ["O", 0.8344, 0.3649, 0.9835], ["O", 0.3158, 0.6303, 0.5264], ["O", 0.3446, 0.768, 0.2994], ["Mg", 0.7822, 0.0186, 0.7172], ["O", 0.0959, 0.3278, 0.237], ["O", 0.6748, 0.7852, 0.2052], ["Mg", 0.5043, 0.7944, 0.225], ["O", 0.4929, 0.5162, 0.3669], ["Mg", 0.2823, 0.7617, 0.6516], ["Mg", 0.1688, 0.0263, 0.4542], ["O", 0.7822, 0.524, 0.7669], ["O", 0.427, 0.8477, 0.7215], ["O", 0.3221, 0.1622, 0.6279], ["Mg", 0.221, 0.8721, 0.9132], ["Mg", 0.1869, 0.2673, 0.3748], ["Mg", 0.0464, 0.7853, 0.5737], ["Mg", 0.6639, 0.4672, 0.3794], ["O", 0.4671, 0.4712, 0.6228], ["Mg", 0.7972, 0.9412, 0.228], ["O", 0.3555, 0.2957, 0.3615], ["O", 0.5534, 0.78, 0.9256], ["O", 0.0393, 0.9214, 0.4692], ["Mg", 0.1375, 0.1211, 0.9585], ["O", 0.884, 0.2664, 0.3155], ["Mg", 0.4056, 0.1708, 0.4746], ["O", 0.2292, 0.5573, 0.217], ["O", 0.3728, 0.0368, 0.3704], ["Mg", 0.2616, 0.7603, 0.1402], ["Mg", 0.4793, 0.3879, 0.7882], ["O", 0.7237, 0.5791, 0.0525], ["Mg", 0.9046, 0.9976, 0.5206], ["Mg", 0.2284, 0.3699, 0.1417], ["Mg", 0.9705, 0.4158, 0.3056], ["O", 0.299, 0.9142, 0.0586], ["O", 0.5, 0.9502, 0.1616], ["Mg", 0.0141, 0.1617, 0.2473], ["O", 0.8697, 0.7942, 0.3369], ["Er", 0.9058, 0.2849, 0.5132], ["O", 0.5751, 0.0154, 0.9308], ["O", 0.2652, 0.9053, 0.548], ["O", 0.0632, 0.9479, 0.9482], ["O", 0.0821, 0.7547, 0.1822], ["O", 0.9086, 0.6823, 0.6058], ["O", 0.1297, 0.8023, 0.733], ["Mg", 0.0807, 0.963, 0.7676], ["O", 0.7917, 0.1324, 0.528], ["O", 0.7204, 0.3754, 0.5133], ["O", 0.7731, 0.5888, 0.3446], ["Mg", 0.0899, 0.5869, 0.1034], ["Mg", 0.023, 0.789, 0.0183], ["Mg", 0.3753, 0.4292, 0.4694], ["O", 0.3943, 0.4126, 0.1151], ["Er", 0.7117, 0.8736, 0.9782], ["O", 0.2435, 0.0232, 0.8224], ["O", 0.1969, 0.7018, 0.9811], ["O", 0.6896, 0.0554, 0.282], ["O", 0.5494, 0.8764, 0.4144], ["Mg", 0.6519, 0.0121, 0.5088], ["Mg", 0.1124, 0.656, 0.8265], ["Er", 0.3177, 0.0652, 0.1851], ["O", 0.657, 0.3527, 0.2445], ["Mg", 0.4567, 0.9072, 0.0011], ["O", 0.7927, 0.1662, 0.8264], ["Er", 0.8339, 0.6791, 0.1799], ["Mg", 0.9988, 0.3559, 0.069], ["Mg", 0.61, 0.0754, 0.1101], ["O", 0.6138, 0.0587, 0.6783], ["O", 0.7716, 0.0449, 0.0576], ["O", 0.1217, 0.2223, 0.7985], ["Mg", 0.4156, 0.2609, 0.0303], ["Mg", 0.9427, 0.003, 0.061], ["Mg", 0.1302, 0.394, 0.8326], ["O", 0.7371, 0.8657, 0.793], ["Mg", 0.3959, 0.5561, 0.2248], ["O", 0.4595, 0.2335, 0.8714], ["O", 0.2989, 0.3934, 0.8126], ["Mg", 0.3805, 0.8786, 0.4291], ["Mg", 0.466, 0.6931, 0.801], ["O", 0.1699, 0.1033, 0.2941], ["Er", 0.3237, 0.5458, 0.9604], ["Mg", 0.0182, 0.8643, 0.3039], ["O", 0.5683, 0.1638, 0.4498], ["O", 0.9675, 0.4647, 0.4744], ["Mg", 0.3055, 0.2016, 0.8112], ["Mg", 0.6553, 0.4832, 0.646], ["O", 0.64, 0.6554, 0.5742], ["O", 0.4945, 0.5389, 0.8834], ["Mg", 0.2263, 0.6661, 0.3657], ["Mg", 0.5311, 0.0344, 0.317], ["Mg", 0.4848, 0.6169, 0.5209], ["O", 0.3062, 0.6433, 0.785], ["O", 0.2597, 0.2007, 0.0509], ["O", 0.0957, 0.5216, 0.7147], ["Mg", 0.8384, 0.5496, 0.9293], ["O", 0.9229, 0.3382, 0.7018], ["O", 0.9521, 0.0044, 0.2322]]}, "run_times": ["r²SCAN and HSE06 on the channel's crystal in our DFT code (8 atoms): 26 s on 16 vCPUs (Intel Xeon).", "melt, quench and vibrations of the glass with PET-MAD, 6 runs (127 atoms): 2,416 to 4,914 s each on 4 vCPUs (AMD EPYC).", "r²SCAN relaxation of the glass in our DFT code, 6 runs (127 atoms): 171 to 500 s each on 16 vCPUs (AMD EPYC, Intel Xeon).", "levels of the glass in our DFT code, once with HSE06 and twice with dielectric-dependent PBE0, 6 runs (127 atoms): 329 to 1,251 s each on 16 vCPUs (AMD EPYC, Intel Xeon).", "melt and quench of the insulator on the channel with PET-MAD, 10 runs (235 atoms): 672 to 1,534 s each on 16 vCPUs (AMD EPYC, Intel Xeon).", "r²SCAN relaxation of the stack in our DFT code, 10 runs (235 atoms): 161 to 289 s each on 16 vCPUs (AMD EPYC, Intel Xeon)."]}